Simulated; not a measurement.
{"series": "The ions of M(NH2)3(NMe2), in the gas", "what_changes": "the central atom, M", "about": "These values are gathered from the members' own records, and the series may have further members that aren't given here. A pair of members is compared in the methods that have both. The methods disagree on it if two put it in opposite orders, each by more than any stated margin, and it's otherwise too close to tell if one is within that margin. Signs are counted likewise. A percentage is null where the mean size is within the margin. Agreement between methods doesn't show that they're right.", "quantities": [{"quantity": "the vertical ionisation energy, in eV", "methods_and_checks": ["Single points in PySCF, in a triple-zeta basis with diffuse functions (quadruple zeta for CCSD(T)), on ωB97X-D3(BJ) structures, with a shared spin–orbit shift and, unless the value is vertical, zero-point energy. A member may never have been made. The check that follows covers only the members that are marked as within it. On 24 measured vertical ionisation energies of transition metals' compounds (d⁰ and d¹⁰ halides and oxides, metallocenes and two carbonyls), ωB97M-V is off by a mean of 0.22 eV (2.3%), which passes the limit of 5% that was set beforehand, as do its trends."], "members": [{"member": "Ti(NH2)3(NMe2)", "ωB97M-V": 8.14, "PBE0-D3(BJ)": 7.97, "r²SCAN-D4": 7.78, "B2GP-PLYP-D3(BJ)": 8.16, "CCSD(T)": 8.26}, {"member": "Zr(NH2)3(NMe2)", "ωB97M-V": 8.02, "PBE0-D3(BJ)": 7.79, "r²SCAN-D4": 7.58, "B2GP-PLYP-D3(BJ)": 8.03, "CCSD(T)": 8.14}, {"member": "Hf(NH2)3(NMe2)", "ωB97M-V": 8.01, "PBE0-D3(BJ)": 7.79, "r²SCAN-D4": 7.58, "B2GP-PLYP-D3(BJ)": 8.03, "CCSD(T)": 8.13}], "agreement": {"margin": 0.05, "all methods": {"on_each_member's_sign": {"agree": 3, "disagree": 0}, "on_each_pair's_order": {"agree": 2, "disagree": 0, "too_close_to_tell": 1}}, "PBE0-D3(BJ) against ωB97M-V": {"on_each_member's_sign": {"agree": 3, "disagree": 0}, "on_each_pair's_order": {"agree": 2, "disagree": 0, "too_close_to_tell": 1}, "mean_difference": -0.207, "mean_absolute_difference_as_percent_of_the_mean_size": 2.6, "mean_absolute_difference_in_changes_between_members_as_percent_of_their_mean_size": 46.2}, "r²SCAN-D4 against ωB97M-V": {"on_each_member's_sign": {"agree": 3, "disagree": 0}, "on_each_pair's_order": {"agree": 2, "disagree": 0, "too_close_to_tell": 1}, "mean_difference": -0.41, "mean_absolute_difference_as_percent_of_the_mean_size": 5.1, "mean_absolute_difference_in_changes_between_members_as_percent_of_their_mean_size": 61.5}, "B2GP-PLYP-D3(BJ) against ωB97M-V": {"on_each_member's_sign": {"agree": 3, "disagree": 0}, "on_each_pair's_order": {"agree": 2, "disagree": 0, "too_close_to_tell": 1}, "mean_difference": 0.0167, "mean_absolute_difference_as_percent_of_the_mean_size": 0.2, "mean_absolute_difference_in_changes_between_members_as_percent_of_their_mean_size": 7.7}, "CCSD(T) against ωB97M-V": {"on_each_member's_sign": {"agree": 3, "disagree": 0}, "on_each_pair's_order": {"agree": 2, "disagree": 0, "too_close_to_tell": 1}, "mean_difference": 0.12, "mean_absolute_difference_as_percent_of_the_mean_size": 1.5, "mean_absolute_difference_in_changes_between_members_as_percent_of_their_mean_size": 0.0}}}, {"quantity": "the adiabatic ionisation energy, in eV", "methods_and_checks": ["Single points in PySCF, in a triple-zeta basis with diffuse functions (quadruple zeta for CCSD(T)), on ωB97X-D3(BJ) structures, with a shared spin–orbit shift and, unless the value is vertical, zero-point energy. A member may never have been made. Each ion has the lowest form that any start reached. Other isomers weren't searched for, and may lie lower. The check that follows covers only the members that are marked as within it. On 23 measured adiabatic ionisation energies of transition metals' compounds (small oxides, carbonyls, Cp compounds and three monofluorides), ωB97M-V is off by a mean of 0.22 eV (2.9%), which passes the limit of 5% that was set beforehand, as do its trends."], "members": [{"member": "Ti(NH2)3(NMe2)", "ωB97M-V": 7.16, "PBE0-D3(BJ)": 7.01, "r²SCAN-D4": 6.91, "B2GP-PLYP-D3(BJ)": 7.17, "CCSD(T)": 7.29}, {"member": "Zr(NH2)3(NMe2)", "ωB97M-V": 7.1, "PBE0-D3(BJ)": 6.92, "r²SCAN-D4": 6.83, "B2GP-PLYP-D3(BJ)": 7.11, "CCSD(T)": 7.22}, {"member": "Hf(NH2)3(NMe2)", "ωB97M-V": 7.21, "PBE0-D3(BJ)": 7.02, "r²SCAN-D4": 6.93, "B2GP-PLYP-D3(BJ)": 7.21, "CCSD(T)": 7.31}], "agreement": {"margin": 0.05, "all methods": {"on_each_member's_sign": {"agree": 3, "disagree": 0}, "on_each_pair's_order": {"agree": 2, "disagree": 0, "too_close_to_tell": 1}}, "PBE0-D3(BJ) against ωB97M-V": {"on_each_member's_sign": {"agree": 3, "disagree": 0}, "on_each_pair's_order": {"agree": 2, "disagree": 0, "too_close_to_tell": 1}, "mean_difference": -0.173, "mean_absolute_difference_as_percent_of_the_mean_size": 2.4, "mean_absolute_difference_in_changes_between_members_as_percent_of_their_mean_size": 36.4}, "r²SCAN-D4 against ωB97M-V": {"on_each_member's_sign": {"agree": 3, "disagree": 0}, "on_each_pair's_order": {"agree": 2, "disagree": 0, "too_close_to_tell": 1}, "mean_difference": -0.267, "mean_absolute_difference_as_percent_of_the_mean_size": 3.7, "mean_absolute_difference_in_changes_between_members_as_percent_of_their_mean_size": 27.3}, "B2GP-PLYP-D3(BJ) against ωB97M-V": {"on_each_member's_sign": {"agree": 3, "disagree": 0}, "on_each_pair's_order": {"agree": 2, "disagree": 0, "too_close_to_tell": 1}, "mean_difference": 0.00667, "mean_absolute_difference_as_percent_of_the_mean_size": 0.1, "mean_absolute_difference_in_changes_between_members_as_percent_of_their_mean_size": 9.1}, "CCSD(T) against ωB97M-V": {"on_each_member's_sign": {"agree": 3, "disagree": 0}, "on_each_pair's_order": {"agree": 2, "disagree": 0, "too_close_to_tell": 1}, "mean_difference": 0.117, "mean_absolute_difference_as_percent_of_the_mean_size": 1.6, "mean_absolute_difference_in_changes_between_members_as_percent_of_their_mean_size": 27.3}}}, {"quantity": "the adiabatic electron affinity, in eV", "methods_and_checks": ["Single points in PySCF, in a triple-zeta basis with diffuse functions (quadruple zeta for CCSD(T)), on ωB97X-D3(BJ) structures, with a shared spin–orbit shift and, unless the value is vertical, zero-point energy. A member may never have been made. Each ion has the lowest form that any start reached. Other isomers weren't searched for, and may lie lower. The check that follows covers only the members that are marked as within it. On 36 measured adiabatic electron affinities of transition metals' compounds (mostly oxides and carbonyls, with only two halides), ωB97M-V is off by a mean of 0.20 eV (9.8%), which passes the limit of 12% that was set beforehand, as do its trends."], "members": [{"member": "Ti(NH2)3(NMe2)", "ωB97M-V": 0.36, "PBE0-D3(BJ)": 0.18, "r²SCAN-D4": -0.08, "B2GP-PLYP-D3(BJ)": 0.07, "CCSD(T)": 0.13}, {"member": "Zr(NH2)3(NMe2)", "note": "In ωB97M-V the anion lies above the neutral and a free electron, so it's at best metastable. Zr(NH2)3(NMe2)⁻ holds its electron so weakly that more diffuse functions might bind it markedly more.", "ωB97M-V": -0.59, "PBE0-D3(BJ)": -0.51, "r²SCAN-D4": -0.45, "B2GP-PLYP-D3(BJ)": -0.55, "CCSD(T)": -0.48}, {"member": "Hf(NH2)3(NMe2)", "note": "No form of Hf(NH2)3(NMe2)⁻ was found that holds its electron and lies less than 1 eV above Hf(NH2)3(NMe2), in ωB97X-D3(BJ) and without zero-point energy."}], "agreement": {"margin": 0.05, "all methods": {"on_each_member's_sign": {"agree": 1, "disagree": 1}, "on_each_pair's_order": {"agree": 1, "disagree": 0}}, "PBE0-D3(BJ) against ωB97M-V": {"on_each_member's_sign": {"agree": 2, "disagree": 0}, "on_each_pair's_order": {"agree": 1, "disagree": 0}, "mean_difference": -0.05, "mean_absolute_difference_as_percent_of_the_mean_size": 27.4, "mean_absolute_difference_in_changes_between_members_as_percent_of_their_mean_size": 27.4}, "r²SCAN-D4 against ωB97M-V": {"on_each_member's_sign": {"agree": 1, "disagree": 1}, "on_each_pair's_order": {"agree": 1, "disagree": 0}, "mean_difference": -0.15, "mean_absolute_difference_as_percent_of_the_mean_size": 61.1, "mean_absolute_difference_in_changes_between_members_as_percent_of_their_mean_size": 61.1}, "B2GP-PLYP-D3(BJ) against ωB97M-V": {"on_each_member's_sign": {"agree": 2, "disagree": 0}, "on_each_pair's_order": {"agree": 1, "disagree": 0}, "mean_difference": -0.125, "mean_absolute_difference_as_percent_of_the_mean_size": 34.7, "mean_absolute_difference_in_changes_between_members_as_percent_of_their_mean_size": 34.7}, "CCSD(T) against ωB97M-V": {"on_each_member's_sign": {"agree": 2, "disagree": 0}, "on_each_pair's_order": {"agree": 1, "disagree": 0}, "mean_difference": -0.06, "mean_absolute_difference_as_percent_of_the_mean_size": 35.8, "mean_absolute_difference_in_changes_between_members_as_percent_of_their_mean_size": 35.8}}}, {"quantity": "the peak of the total cross section for ionisation by electrons, in Å²", "methods_and_checks": ["The binary-encounter-Bethe (BEB) model, on PySCF's Hartree–Fock orbitals with its threshold moved to DFT's ionisation energy, or on G₀W₀'s levels from ωB97X-D3(BJ). Both have core potentials beyond Ne. On 1 measured peak cross section of a transition metal's compound, BEB on Hartree–Fock's levels is off by 0.30 Å² (2.0%), but that is too few to judge."], "members": [{"member": "Ti(NH2)3(NMe2)", "BEB on Hartree–Fock's levels": 19.2, "BEB on G₀W₀'s levels": 22.2}, {"member": "Zr(NH2)3(NMe2)", "BEB on Hartree–Fock's levels": 20.0, "BEB on G₀W₀'s levels": 23.1}, {"member": "Hf(NH2)3(NMe2)", "BEB on Hartree–Fock's levels": 19.9, "BEB on G₀W₀'s levels": 22.8}], "agreement": {"BEB on G₀W₀'s levels against BEB on Hartree–Fock's levels": {"on_each_member's_sign": {"agree": 3, "disagree": 0}, "on_each_pair's_order": {"agree": 3, "disagree": 0}, "mean_difference": 3.0, "mean_absolute_difference_as_percent_of_the_mean_size": 15.2, "mean_absolute_difference_in_changes_between_members_as_percent_of_their_mean_size": 25.0}}}, {"quantity": "the mean static electronic polarisability, in Å³", "methods_and_checks": ["ωB97M-V without its VV10 term, in PySCF, with all electrons in x2c-TZVPPall and diffuse functions. The polarisability is the electronic part alone, from the dipole in small static fields. The check that follows covers only the members that are marked as within it. On 16 measured polarisabilities (of hydrides, halides, three metallocenes and OsO4), ωB97M-V is off by a mean of 0.31 Å³ (3.6%), which passes the limit of 6% that was set beforehand, as do its trends."], "members": [{"member": "Ti(NH2)3(NMe2)", "ωB97M-V": 15.7}, {"member": "Zr(NH2)3(NMe2)", "ωB97M-V": 16.2}, {"member": "Hf(NH2)3(NMe2)", "ωB97M-V": 15.8}]}]}